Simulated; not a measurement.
{"formula": "La2Ru2Ir3B4", "space_group": "Fmmm", "property": "orbital make-up of the electronic states", "method": {"name": "r²SCAN, with Löwdin's projections of the states", "program": "our DFT code", "known_error": "In our tests on 61 crystals, our DFT code and VASP agreed within 0.05 eV on a centre and 1 point on a share nine times in ten, but another choice of orbitals often changes a share by 10 to 60% of itself, and typically moves a centre by 0.1 eV, or by 0.3 for an early metal's d and 0.7 for a metal's p."}, "notes": ["Our DFT code projects the states on free atoms' orbitals, made orthogonal by Löwdin's method, and our own script averages over energy, so counts and shares are approximate.", "A shell's centre is the mean energy of the middle 80% of its filled states, over all its element's atoms, and its marks are the means around their 10% and 90% points. Its count includes its share of the bonds, so a formally empty shell has one too.", "Energies are from the Fermi level, and states are counted down to −12 eV, or −17 for La 5d and B 2p. A shell may have gaps between its marks, so its centre is a mean and needn't be a level. Weight in a distant band can pull a mark far out, and the centre too.", "Densities of states are of both spins, and are converged to about 5%, except beside narrow peaks and in dips. Those at the Fermi level are averaged over about 0.1 eV, so beside a steep edge they take in its tail.", "The rest of the states lies in shells that aren't named, such as most elements' outer s, or in no orbital, as between the atoms. Most metals' empty p shells aren't projected on, so their neighbours' counts and shares take in part of that weight.", "The d shell of La is wide enough to take in part of the neighbours' states, so its weight in the filled states and at the Fermi level can be too high.", "The f shell of La is empty in the free atom, so its count is mixed in from other states, and its weight in the filled states and at the Fermi level depends much on the projection.", "These states are calculated without spin–orbit coupling, which would split Ir 5d."], "values": {"filled_shells": {"La 5d": {"electrons_per_atom": 2.0, "centre_eV": -2.96, "lower_mark_eV": -7.6, "upper_mark_eV": -0.5}, "La 4f": {"electrons_per_atom": 0.2, "centre_eV": -1.95, "lower_mark_eV": -5.1, "upper_mark_eV": -0.2}, "Ru 4d": {"electrons_per_atom": 7.2, "centre_eV": -2.35, "lower_mark_eV": -5.8, "upper_mark_eV": -0.4}, "Ir 5d": {"electrons_per_atom": 7.8, "centre_eV": -3.54, "lower_mark_eV": -6.5, "upper_mark_eV": -1.3}, "B 2p": {"electrons_per_atom": 2.4, "centre_eV": -4.01, "lower_mark_eV": -6.8, "upper_mark_eV": -1.0}}, "states_at_the_fermi_level_per_eV_per_atom": 0.56, "mean_states_per_eV_per_atom_in_ranges_from_the_fermi_level": {"−1.5 to 0 eV": 0.74, "−0.3 to 0 eV": 0.63, "0 to 0.3 eV": 0.28, "0 to 1.5 eV": 0.25}, "shares_at_the_fermi_level_percent": {"Ru 4d": 35, "B 2p": 21, "Ir 5d": 17, "La 5d": 15, "La 4f": 3, "the rest": 9}, "states_at_the_fermi_level_per_eV_per_atom_of_its_element": {"La 5d": 0.44, "La 4f": 0.1, "Ru 4d": 1.07, "Ir 5d": 0.34, "B 2p": 0.32}}, "structure": {"cell": {"a": 5.56, "b": 9.934, "c": 11.486}, "sites": [["La", "8i", 0, 0, 0.3611], ["Ru", "8e", 0.25, 0.25, 0], ["Ir", "4a", 0, 0, 0], ["Ir", "8f", 0.25, 0.25, 0.25], ["B", "16m", 0, 0.1647, 0.1279]], "relaxed_in": "r²SCAN", "starting_structure": "a calculated one from the Open Quantum Materials Database"}, "ground_state": {"method": "r²SCAN", "program": "our DFT code", "energy_above_hull_meV_per_atom": 0, "magnetic_order": "none"}, "notes_on_the_results": {"notes": ["Within 1.5 eV of the Fermi level the density of states, per eV and atom and averaged over about 0.1 eV, is highest (0.89) at −0.80 eV. Within 1.5 eV of the Fermi level it is lowest (0.10) at +0.50 eV."]}, "run_times": {"this_property": ["Our DFT code, r²SCAN single point with density of states (11 atoms, 8×8×8 k-mesh, 15×15×15 k-mesh for the density of states): 47 s on 16 vCPUs (AMD EPYC)."]}}